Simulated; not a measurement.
{"formula": "Ba2IrNbO6", "space_group": "Fm-3m", "property": "lattice thermal conductivity", "of": {"temperature_K": 300}, "method": {"name": "the phonons' Boltzmann equation with three-phonon, four-phonon and isotope scattering, and wave-like tunnelling between branches, on forces from r²SCAN", "program": "The DFT code, phono3py 4.13 and FourPhonon 1.3, with our own scripts for the force constants", "known_error": "In our test of r²SCAN near 300 K on 44 crystals that are bonded in three dimensions, it lay typically 13% above single crystals' measured values and 50% above polycrystals', and one in ten was off by a factor of 2."}, "notes": ["The crystal is taken as perfectly ordered, and any mixing of its elements on one kind of site, as in a solid solution, would usually lower the conductivity, and greatly if their masses differ widely.", "The conductivity is a mean over directions, for the perfect lattice as it is at 0 K, whether or not that survives to this temperature.", "The force constants were fitted to the forces in 52 randomly displaced supercells, with Born charges found by perturbation theory with r²SCAN.", "The strongest bonds set the cubic forces' share, which says little of a loosely held atom.", "The carriers' medians are weighted by the heat that each mode carries, and that of the free path needn't be the product of the other two. These medians follow whichever modes still carry the heat, so more scattering can raise them.", "Branches are counted from the lowest at each wavevector.", "The phonons' mesh has 729 wavevectors, and a listed mode's share of the heat is that of all its equivalent wavevectors together. The modes nearest Γ also stand for the longer waves that the mesh misses, so their shares, and those of the lowest frequencies, depend on the mesh.", "Tunnelling between branches is in the conductivity, and is left out of the shares of the heat and of the medians.", "Wavevectors q are in the reciprocal axes of the conventional cell.", "The values leave out spin–orbit coupling.", "The remaining notes are on the crystal's structure and ground state.", "In our tests on compounds of Rh, Ir, Pd, Pt or Au with oxygen or a halogen, the gap in r²SCAN was typically 30 to 50% narrower than HSE06's, which may itself be too wide.", "With spin–orbit coupling a gap in r²SCAN is usually too narrow, so it needn't be nearer the real one than the gap without."], "values": {"conductivity_W_per_m_K": 9.3, "isotopically_pure_conductivity_W_per_m_K": 9.4, "conductivity_in_100_nm_grains_W_per_m_K": 5.9, "frequency_below_which_heat_is_carried_in_100_nm_grains_cm-1": {"50%": 89, "90%": 313}, "percent_of_heat_by_the_lowest_three_branches_in_100_nm_grains": 54, "lattice_thermal_diffusivity_mm2_per_s": 3.7, "isochoric_heat_capacity_MJ_per_m3_K": 2.49, "heat_carriers": {"median_free_path_nm": 52, "median_speed_km_per_s": 3.0, "median_lifetime_ps": 13, "percent_of_heat_capacity_that_carries_half_the_heat": 0.99}, "frequency_below_which_heat_is_carried_cm-1": {"50%": 71, "90%": 249}, "percent_of_heat_by_frequency_cm-1": {"0 to 50": 34, "50 to 100": 35, "100 to 150": 11, "150 to 200": 7, "200 to 250": 4, "250 to 300": 2, "300 to 350": 3, "over 350": 5}, "percent_of_heat_by_branch": {"1": 22, "2": 22, "3": 26, "4": 2, "5": 1, "6": 2, "7 to 30": 25}, "modes_that_carry_the_most_heat": [{"branch": 3, "at": "q = (1/9, 1/9, 1/9)", "equivalent_wavevectors": 8, "frequency_cm-1": 46, "speed_km_per_s": 5.8, "lifetime_ps": 37, "percent_of_heat": 8.4}, {"branch": 3, "at": "q = (2/9, 0, 0)", "equivalent_wavevectors": 6, "frequency_cm-1": 57, "speed_km_per_s": 6.0, "lifetime_ps": 33, "percent_of_heat": 5.7}, {"branch": 1, "at": "q = (1/9, 1/9, 1/9)", "equivalent_wavevectors": 8, "frequency_cm-1": 28, "speed_km_per_s": 3.4, "lifetime_ps": 65, "percent_of_heat": 5.1}, {"branch": 2, "at": "q = (1/9, 1/9, 1/9)", "equivalent_wavevectors": 8, "frequency_cm-1": 28, "speed_km_per_s": 3.4, "lifetime_ps": 65, "percent_of_heat": 5.1}, {"branch": 3, "at": "q = (1/3, 1/9, 1/9)", "equivalent_wavevectors": 24, "frequency_cm-1": 89, "speed_km_per_s": 5.0, "lifetime_ps": 13, "percent_of_heat": 4.8}, {"branch": 3, "at": "q = (2/9, 2/9, 0)", "equivalent_wavevectors": 12, "frequency_cm-1": 76, "speed_km_per_s": 5.4, "lifetime_ps": 17, "percent_of_heat": 4.0}, {"branch": 2, "at": "q = (2/9, 0, 0)", "equivalent_wavevectors": 6, "frequency_cm-1": 28, "speed_km_per_s": 3.0, "lifetime_ps": 70, "percent_of_heat": 3.1}, {"branch": 1, "at": "q = (2/9, 0, 0)", "equivalent_wavevectors": 6, "frequency_cm-1": 28, "speed_km_per_s": 3.0, "lifetime_ps": 70, "percent_of_heat": 3.1}], "heat_capacity_weighted_anharmonic_linewidth_percent_of_frequency": 1.5, "cubic_forces_at_classical_thermal_displacements_percent_of_harmonic": 15, "four_phonon_percent_of_heat_carrying_phonons_scattering": 4, "tunnelling_percent_of_conductivity": 3}, "structure": {"cell": {"a": 8.113}, "sites": [["Ba", "8c", 0.25, 0.25, 0.25], ["Ir", "4a", 0, 0, 0], ["Nb", "4b", 0.5, 0.5, 0.5], ["O", "24e", 0.2542, 0, 0]], "relaxed_in": "r²SCAN", "starting_structure": "a calculated one from the Alexandria database"}, "ground_state": {"method": "r²SCAN", "program": "dft", "energy_above_hull_meV_per_atom": 10, "magnetic_order": "none"}, "notes_on_the_results": {"notes": ["The conductivity would be 4% higher without four-phonon scattering, and 1% lower in the relaxation-time approximation.", "Our own correction for the longest sound waves, which phono3py's mesh samples poorly, gives 14% of the conductivity.", "The grains' walls are taken to scatter every phonon. The conductivity in grains includes 0.32 W/(m K) of tunnelling, which was calculated again with the walls' scattering added to the modes' widths.", "Tunnelling isn't calculated again for the mean values without four-phonon scattering and with one isotope of each element, but is held at 0.33 W/(m K).", "By the fitted force constants, the lowest optical mode at Γ is 123 cm⁻¹, with 100% of its kinetic energy on Ba; and the lowest mode of the waves that double the cell, at L, is 90 cm⁻¹, moving the atoms mostly across the wavevector, with 85% of its kinetic energy on Ba and 12% on Nb. A mode can be low because its atoms are heavy, so these shares needn't show which atom is held most loosely.", "A separate calculation of its harmonic spectrum, by frozen waves, found no imaginary mode at its own wavevectors."]}, "run_times": {"this_property": ["Drawing of randomly displaced supercells: 1 s on 4 vCPUs (AMD EPYC).", "r²SCAN single point, 24 runs: from 7 s (50 atoms, 9 k-points) to 15 s (50 atoms, 16 k-points) on 16 vCPUs (AMD EPYC), summing to 4.1 min.", "r²SCAN single point, 32 runs: from 14 s (30 atoms, 12 k-points) to 27 s (50 atoms, 2×2×2 k-mesh) on 4 vCPUs (AMD EPYC), summing to 11 min.", "r²SCAN DFPT permittivity and Born charges with their ground state (10 atoms, 5×5×5 k-mesh, further k-points of its own for the field's response): 28 s on 4 vCPUs (AMD EPYC).", "phono3py and FourPhonon, phonon Boltzmann transport with three-phonon scattering and randomly sampled four-phonon processes, after a fit of force constants to given forces (10 atoms, 729 three-phonon q-points): 69 s on 16 vCPUs (AMD EPYC).", "Together these used 2.2 vCPU-hours."]}}